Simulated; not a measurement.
{"series": "Capture at the (+1/0) level of H_i in silicon, alone and with a neighbouring defect", "what_changes": "the neighbour", "about": "These values are gathered from the members' own records, and the series may have further members that aren't given here. A pair of members is compared in the methods that have both. The methods disagree on it if two put it in opposite orders, each by more than any stated margin, and it's otherwise too close to tell if one is within that margin. Signs are counted likewise. A percentage is null where the mean size is within the margin. Agreement between methods doesn't show that they're right.", "quantities": [{"quantity": "the level above the valence band, in eV", "methods_and_checks": ["DFT, in supercells of 120 to 224 sites, with the screened hybrid HSE06, r²SCAN with 1/ε∞ of exact exchange (DD-r²SCAN), the middle-range hybrid HISS and plain r²SCAN. Each has its own band edges and its own curves, along the line between the two charges' minima. A small v is a vacancy. HSE06's levels passed their lab check, missing 55 measured ones, mostly in Si, Ge and GaN, by 0.13 eV on average (10% of the gap), while HISS's and r²SCAN's failed it. HSE06's differences within a host missed by 0.14 eV, nearly their own mean size, its only three in oxides were about 0.4 eV too shallow, and no gate oxide or silicon nitride was checked."], "members": [{"member": "H_i", "note": "0 is never the stable charge.", "HSE06": 0.95, "DD-r²SCAN": 0.87, "HISS": 1.21, "r²SCAN": 0.62}, {"member": "v_Si–H_i", "note": "Its own record has further notes.", "HSE06": 0.19}, {"member": "C_Si–H_i", "note": "Its own record has further notes. It's outside the gap in r²SCAN.", "HSE06": 0.23, "DD-r²SCAN": 0.14, "HISS": 0.35, "r²SCAN": -0.01}, {"member": "C_i–H_i", "note": "Its own record has further notes.", "HSE06": 0.58, "DD-r²SCAN": 0.51, "HISS": 0.76, "r²SCAN": 0.31}, {"member": "H_i–O_i", "note": "0 is never the stable charge.", "DD-r²SCAN": 0.89, "HISS": 1.23, "r²SCAN": 0.64}, {"member": "S_Si–H_i", "note": "Its own record has further notes.", "HSE06": 1.1, "DD-r²SCAN": 1.04, "HISS": 1.39, "r²SCAN": 0.75}, {"member": "Ge_Si–H_i", "note": "0 is never the stable charge.", "DD-r²SCAN": 0.89, "HISS": 1.22, "r²SCAN": 0.64}, {"member": "Se_Si–H_i", "note": "Its own record has further notes.", "HSE06": 1.11, "DD-r²SCAN": 1.05, "HISS": 1.39, "r²SCAN": 0.76}, {"member": "Pd_Si–H_i", "note": "Its own record has further notes.", "HSE06": 0.44, "DD-r²SCAN": 0.41, "HISS": 0.57, "r²SCAN": 0.27}, {"member": "Ag_Si–H_i", "note": "Its own record has further notes.", "DD-r²SCAN": 0.18, "HISS": 0.28, "r²SCAN": 0.06}, {"member": "Pt_Si–H_i", "note": "Its own record has further notes.", "HSE06": 0.33, "DD-r²SCAN": 0.3, "HISS": 0.44, "r²SCAN": 0.16}, {"member": "Au_Si–H_i", "note": "Its own record has further notes.", "HSE06": 0.23, "HISS": 0.3, "r²SCAN": 0.09}]}, {"quantity": "the mean of the two charges' relaxation energies, in eV", "methods_and_checks": ["DFT, in supercells of 120 to 224 sites, with the screened hybrid HSE06, r²SCAN with 1/ε∞ of exact exchange (DD-r²SCAN), the middle-range hybrid HISS and plain r²SCAN. Each has its own band edges and its own curves, along the line between the two charges' minima. A small v is a vacancy. These missed their lab check: 20 in HSE06, mostly in GaN, were too large by 0.17 eV on average (53% of their mean), as an offset and not a factor, though changes within a host were good to 28%."], "members": [{"member": "H_i", "note": "0 is never the stable charge.", "HSE06": 0.04, "DD-r²SCAN": 0.05, "HISS": 0.05, "r²SCAN": 0.03}, {"member": "v_Si–H_i", "note": "Its own record has further notes."}, {"member": "C_Si–H_i", "note": "Its own record has further notes.", "HSE06": 0.09, "DD-r²SCAN": 0.09, "HISS": 0.11, "r²SCAN": 0.08}, {"member": "C_i–H_i", "note": "Its own record has further notes.", "HSE06": 0.14, "DD-r²SCAN": 0.14}, {"member": "H_i–O_i", "note": "0 is never the stable charge.", "HSE06": 0.07, "DD-r²SCAN": 0.08, "HISS": 0.11, "r²SCAN": 0.05}, {"member": "S_Si–H_i", "note": "Its own record has further notes.", "HSE06": 0.03, "DD-r²SCAN": 0.03, "HISS": 0.03, "r²SCAN": 0.02}, {"member": "Ge_Si–H_i", "note": "0 is never the stable charge.", "HSE06": 0.04, "DD-r²SCAN": 0.04, "HISS": 0.05, "r²SCAN": 0.03}, {"member": "Se_Si–H_i", "note": "Its own record has further notes.", "HSE06": 0.03, "DD-r²SCAN": 0.03, "HISS": 0.03, "r²SCAN": 0.02}, {"member": "Pd_Si–H_i", "note": "Its own record has further notes."}, {"member": "Ag_Si–H_i", "note": "Its own record has further notes.", "HSE06": 0.11, "r²SCAN": 0.06}, {"member": "Pt_Si–H_i", "note": "Its own record has further notes.", "HSE06": 0.16}, {"member": "Au_Si–H_i", "note": "Its own record has further notes.", "HSE06": 0.09, "DD-r²SCAN": 0.08, "HISS": 0.11, "r²SCAN": 0.05}]}, {"quantity": "the classical barrier to capturing an electron, in eV, where the level is in the gap and the curves give one under 2.5", "methods_and_checks": ["DFT, in supercells of 120 to 224 sites, with the screened hybrid HSE06, r²SCAN with 1/ε∞ of exact exchange (DD-r²SCAN), the middle-range hybrid HISS and plain r²SCAN. Each has its own band edges and its own curves, along the line between the two charges' minima. A small v is a vacancy. These missed their lab check: half of 16 in HSE06 were 0.12 to 2.3 eV where the measured activation energy is under 0.09, so a high one doesn't show that the real capture is slow."], "members": [{"member": "H_i", "note": "0 is never the stable charge. HSE06's, DD-r²SCAN's, HISS's and r²SCAN's rest on an extended curve."}, {"member": "v_Si–H_i", "note": "Its own record has further notes. HSE06's is not found, as the level stops moving."}, {"member": "C_Si–H_i", "note": "Its own record has further notes. HSE06's is not found, as the level stops moving."}, {"member": "C_i–H_i", "note": "Its own record has further notes. HSE06's is not found, as the level stops moving."}, {"member": "H_i–O_i", "note": "0 is never the stable charge. HSE06's, DD-r²SCAN's, HISS's and r²SCAN's rest on an extended curve."}, {"member": "S_Si–H_i", "note": "Its own record has further notes. HSE06's, DD-r²SCAN's, HISS's and r²SCAN's rest on an extended curve.", "HSE06": 0.0, "DD-r²SCAN": 0.07, "HISS": 0.0, "r²SCAN": 0.0}, {"member": "Ge_Si–H_i", "note": "0 is never the stable charge. HSE06's is 0.2 to 0.4, by where the extension begins. r²SCAN's rests on an extended curve."}, {"member": "Se_Si–H_i", "note": "Its own record has further notes. HSE06's, DD-r²SCAN's and HISS's rest on an extended curve.", "HSE06": 0.0, "DD-r²SCAN": 0.05, "HISS": 0.0, "r²SCAN": 0.0}, {"member": "Pd_Si–H_i", "note": "Its own record has further notes. HSE06's is 1.0 to over 2.5, by where the extension begins. DD-r²SCAN's, HISS's and r²SCAN's rest on an extended curve. In HSE06 the range of the electron's barrier includes an extension from a point at which two orbitals seem to mix, which tends to be too high."}, {"member": "Ag_Si–H_i", "note": "Its own record has further notes. HSE06's is not found, as too few points count."}, {"member": "Pt_Si–H_i", "note": "Its own record has further notes. HSE06's is not found, as too few points count."}, {"member": "Au_Si–H_i", "note": "Its own record has further notes. HSE06's is over 2.5. r²SCAN's rests on an extended curve."}]}, {"quantity": "the classical barrier to capturing a hole, in eV, where the level is in the gap and the curves give one under 2.5", "methods_and_checks": ["DFT, in supercells of 120 to 224 sites, with the screened hybrid HSE06, r²SCAN with 1/ε∞ of exact exchange (DD-r²SCAN), the middle-range hybrid HISS and plain r²SCAN. Each has its own band edges and its own curves, along the line between the two charges' minima. A small v is a vacancy. These missed their lab check: half of 16 in HSE06 were 0.12 to 2.3 eV where the measured activation energy is under 0.09, so a high one doesn't show that the real capture is slow."], "members": [{"member": "H_i", "note": "0 is never the stable charge. HSE06's is over 2.5."}, {"member": "v_Si–H_i", "note": "Its own record has further notes. HSE06's rests on an extended curve.", "HSE06": 0.0}, {"member": "C_Si–H_i", "note": "Its own record has further notes.", "HSE06": 0.03, "DD-r²SCAN": 0.0, "HISS": 0.07}, {"member": "C_i–H_i", "note": "Its own record has further notes. HSE06's is 0.2 to 0.7, by where the extension begins. In HSE06 the range of the hole's barrier includes an extension from a point at which two orbitals seem to mix, which tends to be too high.", "r²SCAN": 0.05}, {"member": "H_i–O_i", "note": "0 is never the stable charge. HSE06's, DD-r²SCAN's and r²SCAN's rest on an extended curve."}, {"member": "S_Si–H_i", "note": "Its own record has further notes. HSE06's is over 2.5."}, {"member": "Ge_Si–H_i", "note": "0 is never the stable charge. HSE06's is over 2.5."}, {"member": "Se_Si–H_i", "note": "Its own record has further notes. HSE06's is over 2.5."}, {"member": "Pd_Si–H_i", "note": "Its own record has further notes. HSE06's is not found, as the level stops moving."}, {"member": "Ag_Si–H_i", "note": "Its own record has further notes. HSE06's, DD-r²SCAN's, HISS's and r²SCAN's rest on an extended curve.", "HSE06": 0.02, "DD-r²SCAN": 0.02, "HISS": 0.05, "r²SCAN": 0.0}, {"member": "Pt_Si–H_i", "note": "Its own record has further notes. HSE06's is not found, as the level stops moving."}, {"member": "Au_Si–H_i", "note": "Its own record has further notes. HSE06's, DD-r²SCAN's, HISS's and r²SCAN's rest on an extended curve.", "HSE06": 0.06, "DD-r²SCAN": 0.06, "HISS": 0.09, "r²SCAN": 0.01}]}]}